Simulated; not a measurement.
{"formula": "YNbO4", "space_group": "C2/m", "property": "elastic stiffness", "method": {"name": "r²SCAN, from the stresses under small strains with the atoms relaxed, at 0 K", "program": "dft", "known_error": "In our tests of r²SCAN on semiconductors and insulators without moments, the bulk modulus was typically 6% from the measured one (167 crystals), and the shear modulus 4%, mostly too high (57)."}, "notes": ["The remaining notes are on the crystal's structure and ground state.", "In a wide-gap oxide of Ti, V, Nb, Ta, Mo or W, the gap in r²SCAN is typically 0 to 15% below the measured edge of absorption, by our tests."], "caution": "Some of these results are doubtful; see the notes after them.", "structure": {"cell": {"a": 13.476, "b": 3.975, "c": 7.14, "beta": 106.32}, "sites": [["Y", "4i", 0.1956, 0, 0.2866], ["Nb", "4i", 0.0974, 0, 0.7049], ["O", "4i", 0.0486, 0, 0.3682], ["O", "4i", 0.1329, 0, 0.9693], ["O", "4i", 0.2398, 0, 0.6391], ["O", "4i", 0.3778, 0, 0.3107]], "relaxed_in": "r²SCAN", "starting_structure": "a calculated one from the Open Quantum Materials Database"}, "values": {"bulk_modulus_GPa": null, "shear_modulus_GPa": null, "young_modulus_GPa": null, "poisson_ratio": null, "elastically_stable": null, "elastic_constants_GPa": null, "density_g_per_cm3": 4.45}, "measured": ["Measured on YNbO4 (C2/c): density 5.52 g/cm³.", "Measured on YNbO4 (β-fergusonite, C2/c): density 5.57 g/cm³ (calculated from cell)."], "ground_state": {"method": "r²SCAN", "program": "dft", "energy_above_hull_meV_per_atom": 116, "magnetic_order": "none"}, "notes_on_the_results": {"notes": ["Two cells with opposite strains lie on average 0.27 meV per atom lower than they would if their stress were linear in the strain, so the stresses give no reliable elastic constants. That happens where the structure is a shallow saddle at 0 K, so that a small strain of either sign tips its atoms off their places.", "A linear fit to the stresses all the same gives, in GPa, C₁₁ = 235, C₁₂ = 106, C₁₃ = 97.8, C₂₂ = 180, C₂₃ = 83.7, C₃₃ = 279, C₄₄ = 5.6, C₅₅ = 26.0, C₆₆ = 26.2, C₁₅ = 3.5, C₂₅ = 1.6, C₃₅ = 15.9, C₄₆ = 7.7 (atoms relaxed under strains of about 1%, x along a and y in the plane of a and b). Hill's mean of those gives a bulk modulus of 138 GPa and a shear modulus of 25.0 GPa. These numbers may be far off, and don't count as results.", "The remaining notes are on the crystal's structure and ground state.", "The crystal lies 116 meV per atom above another structure of this formula, a measured one (COD 1530910) in space group C2/c."]}, "run_times": {"this_property": ["r²SCAN relaxation in a fixed cell for the elastic constants, 9 runs (12 atoms, 108 k-points): from 10 s (4 steps) to 20 s (8 steps) on 16 vCPUs, summing to 2.0 min."]}}